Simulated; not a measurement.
{"formula": "NaEu2AlP3", "space_group": "C2/m", "property": "magnetic ground state among collinear orders", "method": {"name": "r²SCAN", "program": "dft", "known_error": "On compounds whose moments are Eu's in our tests, it told rightly whether a magnet has a net moment or is an antiferromagnet in 40 of 65, gave a net moment to 25 of the 51 antiferromagnets, and gave moments to all 6 that have no magnetic order. Its competing phases and elements may have used any of our builds. Put on one zero, their energies agreed within 0.13 meV per atom in nine of ten, but about one magnetic run in fifty ended in another state."}, "notes": ["The moments are spins alone, and a site's is that within a sphere whose radius is about 0.4 of its atom's shortest bond.", "A label such as Eu1 counts that element's sites, in the structure's order.", "The polarisation is averaged over about 0.1 eV.", "r²SCAN can make the volume of a compound of divalent Eu 5% too small.", "r²SCAN can choose the wrong magnetic order in a metal."], "caution": "Some of these results are doubtful; see the notes after them.", "structure": {"cell": {"a": 13.312, "b": 8.85, "c": 11.386, "beta": 108.67}, "sites": [["Na", "4g", 0, 0.1956, 0], ["Na", "4i", 0.0159, 0, 0.7574], ["Eu", "4e", 0.25, 0.25, 0], ["Eu", "4h", 0, 0.2539, 0.5], ["Eu", "8j", 0.1896, 0.2701, 0.3198], ["Al", "4i", 0.3378, 0, 0.2671], ["Al", "4i", 0.4705, 0, 0.1159], ["P", "4i", 0.1597, 0, 0.4946], ["P", "4i", 0.1634, 0, 0.1314], ["P", "4i", 0.329, 0, 0.4788], ["P", "4i", 0.3572, 0, 0.8995], ["P", "8j", 0.0639, 0.292, 0.7723]], "relaxed_in": "r²SCAN", "starting_structure": "a calculated one from the Materials Project"}, "values": {"magnetic_order": "ferromagnetic", "kind_of_order_is_decided_in_this_method": false, "net_moment_μB_per_formula_unit": 13.93, "magnetisation_T": 1.02, "site_moments_μB": {"Eu1": 6.75, "Eu2": 6.79, "Eu3": 6.84, "P1": -0.05, "P2": -0.05, "P3": -0.04, "P4": -0.04, "P5": -0.03}, "spin_polarisation_at_fermi_level_percent": 88, "list_of_orders": [{"order": "parallel spins", "energy_meV_per_magnetic_atom": 0}, {"order": "spins opposed in none of the Eu2–Eu3 pairs at 3.73 Å, none of the Eu3–Eu3 pairs at 3.91 Å, half of the Eu1–Eu3 pairs at 3.98 Å and none of the Eu3–Eu3 pairs at 4.07 Å", "energy_meV_per_magnetic_atom": 4.0}, {"order": "spins opposed in none of the Eu2–Eu3 pairs at 3.73 Å, none of the Eu3–Eu3 pairs at 3.91 Å, all of the Eu1–Eu3 pairs at 3.98 Å and none of the Eu3–Eu3 pairs at 4.07 Å", "energy_meV_per_magnetic_atom": 6.9}, {"order": "spins opposed in all of the Eu2–Eu3 pairs at 3.73 Å, all of the Eu3–Eu3 pairs at 3.91 Å, none of the Eu1–Eu3 pairs at 3.98 Å and none of the Eu3–Eu3 pairs at 4.07 Å", "energy_meV_per_magnetic_atom": 14.5}]}, "ground_state": {"method": "r²SCAN", "program": "dft", "energy_above_hull_meV_per_atom": 0}, "notes_on_the_results": {"notes": ["By their coarse meshes of k-points, the list's energies can be several meV off.", "The magnetic order is undecided, since the lowest states are too close to rank with confidence. One of them has opposed spins and no net moment, and the values are for another.", "This is the lowest state found from 21 collinear starts. The list's distances and energies, per Eu, are from rougher runs with fewer k-points, on the structure relaxed from parallel spins. With the full k-points, and relaxed only where that promised a gain, the best other state lies 4.0 meV per Eu higher. The list leaves out further states, from +10.5 up.", "It isn't a half-metal: the minority spin has a gap of 0.72 eV, but the Fermi level lies 0.25 eV above it. r²SCAN puts europium's filled 4f states too high, which often closes a gap, and then makes its magnetic order and spin polarisation unreliable. In that functional the crystal's electrons nearly fill whole bands, so the real one may well be a semiconductor."]}}